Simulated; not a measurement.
{"material": "amorphous In₆₁Al₃₉ oxide", "nominal_atomic_percent": {"Al": 15.6, "In": 24.4, "O": 60.0}, "how_its_cells_were_made": "The learned potential PET-MAD-S 1.6 cooled 6 melts of about 100 atoms (starting temperature 3200 to 3800 K) at 70 to 83 K/ps, with its pressure corrected to DFT's, to 45% of their starting temperature, and then to 300 K in a few ps. VASP, in r²SCAN+rVV10 without spin, then relaxed each glass's atoms and volume at 0 K. Springs kept the hot anions from pairing. So fast a quench leaves more disorder than a real glass has, and the composition may really crystallise or unmix.", "cell": "Number 5 of 6. One cell's values scatter about the glass's.", "atoms_in_the_cell": {"Al": 16, "In": 24, "O": 60}, "structure": {"method": "A learned potential's quench, last relaxed in r²SCAN+rVV10 by our DFT code.", "cubic_cell_side_angstrom": 10.783, "positions_angstrom": {"Al": [[8.9, 2.08, 0.27], [2.02, 8.03, 5.69], [4.93, 5.2, 1.3], [6.09, 3.33, 9.86], [2.86, 5.12, 6.36], [10.4, 7.25, 1.69], [8.96, 10.17, 1.35], [1.99, 5.23, 2.57], [6.59, 0.17, 10.05], [5.29, 2.26, 4.69], [10.45, 9.0, 4.01], [9.36, 10.18, 9.0], [3.27, 2.71, 2.35], [2.48, 8.26, 2.4], [1.64, 9.02, 10.65], [9.69, 1.65, 6.3]], "In": [[8.51, 4.98, 7.6], [8.05, 8.07, 6.51], [7.49, 10.26, 4.35], [8.59, 3.02, 3.87], [10.21, 4.84, 0.02], [3.57, 10.48, 4.54], [4.7, 7.04, 4.18], [10.59, 5.77, 4.87], [0.53, 2.85, 8.37], [3.57, 0.79, 10.46], [4.7, 9.45, 7.39], [5.42, 5.8, 7.56], [5.81, 9.25, 2.0], [0.78, 0.66, 2.09], [6.93, 0.92, 7.02], [3.73, 2.28, 7.58], [1.65, 10.58, 7.88], [6.38, 2.15, 1.83], [4.66, 8.14, 10.2], [8.13, 7.52, 10.31], [2.56, 5.73, 9.86], [7.75, 6.38, 2.96], [1.54, 2.51, 4.7], [0.01, 7.52, 8.18]], "O": [[3.75, 8.46, 5.68], [3.41, 4.41, 1.84], [4.37, 1.67, 1.5], [8.11, 10.16, 10.3], [10.29, 2.22, 4.65], [1.09, 8.83, 6.91], [3.48, 5.24, 8.03], [1.55, 2.58, 2.17], [6.69, 4.38, 8.6], [4.42, 5.98, 10.59], [8.72, 5.04, 4.23], [6.41, 7.78, 0.59], [0.77, 5.78, 1.39], [9.69, 3.07, 9.91], [1.36, 7.43, 9.7], [9.63, 3.35, 7.04], [1.25, 4.57, 4.02], [9.27, 8.48, 0.97], [8.12, 1.32, 5.37], [1.82, 0.55, 3.98], [9.96, 10.26, 2.89], [0.99, 4.57, 9.4], [2.19, 1.61, 8.95], [3.69, 2.64, 4.08], [0.26, 9.79, 9.4], [6.62, 9.65, 6.27], [9.19, 9.27, 5.23], [5.71, 5.93, 2.69], [2.28, 3.44, 6.51], [7.15, 1.85, 10.41], [7.15, 6.23, 6.55], [5.5, 7.77, 8.36], [5.5, 2.41, 6.43], [5.5, 0.51, 4.27], [4.02, 9.04, 3.05], [8.95, 6.06, 1.24], [9.77, 6.54, 6.63], [8.91, 0.67, 7.83], [2.84, 6.68, 3.1], [7.39, 10.7, 2.19], [0.91, 8.48, 1.55], [3.46, 0.29, 6.64], [8.86, 8.55, 8.42], [4.4, 5.57, 5.62], [6.02, 3.97, 0.7], [8.45, 2.77, 1.8], [9.9, 0.73, 0.65], [3.13, 8.23, 0.7], [1.65, 6.35, 6.03], [4.65, 2.46, 9.45], [3.23, 9.65, 9.13], [5.81, 0.14, 8.52], [6.74, 8.19, 3.7], [2.01, 10.65, 0.63], [1.42, 8.67, 4.15], [5.29, 10.27, 0.21], [6.49, 3.03, 3.7], [9.27, 6.07, 9.3], [9.99, 7.33, 3.45], [0.54, 1.28, 6.88]]}}, "density": {"method": "The volume that VASP's r²SCAN+rVV10 gave after the learned potential's quench.", "known_error": "It was 4% from the measured density (root mean square) in 45 oxide glasses and dense films.", "g_per_cm3": 5.49}, "thermal_conductivity": {"method": "Calculated by the harmonic theory of Allen and Feldman, in r²SCAN+rVV10 without spin, by our plane-wave PAW DFT code. That relaxed the cell's atoms again at its volume, to 0.003 eV/Å, and found its force constants by perturbation theory, at 500 eV and Γ. They were interpolated to 4×4×4 wavevectors, with the long-ranged forces of the Born charges. A mode's diffusivity sums its couplings to the others by the heat flux, and we gave that sum's delta function a Gaussian's standard deviation of 1.2 meV, which is four spacings of the lower half of the modes. The modes have Bose–Einstein statistics, and the structure is frozen at every temperature. Anharmonicity, the long free paths of sound waves, any electrons' heat and a film's interfaces are left out.", "known_error": "It usually reads low, and it failed its check on films. For about 55 bulk oxide glasses at room temperature, it gave a median 0.8 of the measured value, and 0.65 to 1.1 for eight in ten. About a quarter of those were measured as diffusivities, which we multiplied by our own heat capacities. For 19 oxide and nitride films the median was 0.8 too, but that range was 0.5 to 1.6, and it predicted the changes between one laboratory's films no better than assuming none. In–Zn and In–Ga–Zn oxides read 0.45 to 0.75, and no oxide of Hf or Zr could be checked. Other temperatures are nearly unchecked, and the cold values can be much lower still, as Si₃N₄'s was at 100 K.", "at_300_k_w_per_m_k": 0.777, "along_x_y_and_z_at_300_k_w_per_m_k": [0.795, 0.764, 0.77], "by_temperature_w_per_m_k": {"100 K": 0.408, "150 K": 0.551, "200 K": 0.653, "250 K": 0.725, "300 K": 0.777, "400 K": 0.841, "500 K": 0.878, "600 K": 0.9}}, "dielectric_response": {"method": "Perturbation theory in r²SCAN+rVV10 by our DFT code, on a shifted 2×2×2 mesh, with the ions' part from the harmonic modes at Γ. One soft mode can dominate that part in a cell.", "known_error": "These weren't themselves checked against measurements. In 356 oxide cells both constants were a median 2% above those of a method in VASP, whose static constant erred by about 25% against measured oxides. That one was 1.6 to 1.8 times too high for five of nine films with much La or Zr, and only 0.4 to 0.6 of the four highest measured constants, those of Nb₂O₅, SrTa₂O₆, LaLuO₃ and a bismuth borate.", "electronic_dielectric_constant": 3.73, "static_dielectric_constant": 12.6, "mean_born_charges_e": {"Al": 2.78, "In": 3.18, "O": -2.01}}, "run_times": ["r²SCAN+rVV10 relaxation, perturbation theory with a field and Allen–Feldman sums in our DFT code (100 atoms): 509 s on 16 vCPUs (AMD EPYC)."]}